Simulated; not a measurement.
{"formula": "InAlI4", "space_group": "P2_1/m", "property": "band gap", "method": {"name": "HSE06, without phonons or spin–orbit coupling, but for the values that name the coupling", "program": "dft", "known_error": "In our tests on 31 oxides and halides of Zn, Cd, Ga, In, Ge, Sn or Sb, HSE06's gap was nearly always narrower than the measured one, by 0.55 eV on average."}, "notes": ["The change that spin–orbit coupling makes to the gap is from HSE06 made self-consistent with it.", "HSE06's band edges weren't searched for again with the coupling, so its gap with that may really be narrower.", "Coordinates of k are in the reciprocal axes of the conventional cell."], "caution": "The crystal's structure or ground state is in some doubt; see the notes after the results.", "values": {"band_gap_eV": 3.45, "gap_type": "direct", "valence_top_at": "zone-boundary point k = (0.5, 0, 0)", "conduction_bottom_at": "zone-boundary point k = (0.5, 0, 0)", "least_direct_gap_eV": 3.45, "band_gap_with_spin_orbit_eV": 3.33, "least_direct_gap_with_spin_orbit_eV": 3.33}, "structure": {"cell": {"a": 7.081, "b": 11.661, "c": 12.005, "beta": 96.15}, "sites": [["In", "4f", 0.0924, 0.0186, 0.2985], ["Al", "2e", 0.0675, 0.25, 0.0272], ["Al", "2e", 0.2777, 0.25, 0.5572], ["I", "2e", 0.3993, 0.25, 0.3631], ["I", "2e", 0.8271, 0.25, 0.1719], ["I", "2e", 0.8826, 0.25, 0.8333], ["I", "2e", 0.9169, 0.25, 0.5117], ["I", "4f", 0.2741, 0.0718, 0.0525], ["I", "4f", 0.3873, 0.0693, 0.6633]], "relaxed_in": "r²SCAN+rVV10", "starting_structure": "a calculated one from the Materials Project"}, "ground_state": {"method": "r²SCAN+rVV10", "program": "dft", "energy_above_hull_meV_per_atom": 0, "band_gap_eV": 3.01, "band_gap_with_spin_orbit_eV": 2.9, "magnetic_order": "none"}, "notes_on_the_results": {"notes": ["The remaining notes are on the crystal's structure and ground state.", "The ground state's band edges weren't searched for again with spin–orbit coupling, so its gap with that may be too wide."]}, "run_times": {"this_property": ["HSE06 single point with band energies (24 atoms, 6 k-points, bands at 8 k-points): 28 s on 32 vCPUs (AMD EPYC).", "HSE06 single point (24 atoms, 4 k-points): 14 s on 32 vCPUs (AMD EPYC).", "HSE06+SOC single point (24 atoms, 4 k-points): 70 s on 32 vCPUs (AMD EPYC).", "Together these used 60 vCPU-minutes."]}}